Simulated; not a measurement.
{"formula": "Sr4Ca5", "space_group": "I4/mmm", "property": "Bader charges", "method": {"name": "r²SCAN, with Bader's analysis of the density", "program": "our DFT code", "known_error": "In our tests on over 100 crystals, our DFT code's and VASP's mean charges of an element differed by 0.01 e in the median, and by about 0.3 e at most, in perchlorates, where our DFT code's match a calculation with all the electrons."}, "notes": ["Sites are numbered by element in the order of the structure's list, and are given only where an element's atoms differ by 0.05 e or more.", "A Bader charge is not an oxidation state: in a salt it's usually smaller, and in an alloy it also counts how the atoms share the space.", "Our own script averages the atoms' charges, and gives any maximum of the density on a bond between two like atoms of a non-metal or metalloid to those atoms.", "Electrons between the atoms, as in an electride, count as an atom's unless the density has a maximum there."], "caution": "The crystal's structure or ground state is in some doubt; see the notes after the results.", "values": {"mean_charges_e": {"Sr": 0.67, "Ca": -0.53}, "charges_of_unlike_sites_e": {"Ca1": -0.67, "Ca2": -0.5}, "mean_basin_volumes_Å3": {"Sr": 38.2, "Ca": 57.4}}, "structure": {"cell": {"a": 12.277, "c": 5.836}, "sites": [["Sr", "8i", 0.3252, 0, 0], ["Ca", "2a", 0, 0, 0], ["Ca", "8h", 0.3367, 0.3367, 0]], "relaxed_in": "r²SCAN", "starting_structure": "a calculated one from the Alexandria database"}, "ground_state": {"method": "r²SCAN", "program": "our DFT code", "energy_above_hull_meV_per_atom": 26, "magnetic_order": "ferromagnetic", "kind_of_order_is_decided_in_this_method": false}, "notes_on_the_results": {"notes": ["The remaining notes are on the crystal's structure and ground state.", "The magnetic order is undecided, since the lowest states are too close to rank with confidence. DFT often gives a metal weak moments that the real one lacks, so this one's may not be real."]}, "run_times": {"this_property": ["Our DFT code, r²SCAN single point with Bader charges (9 atoms, 192 k-points, spin-polarised): 2.7 min on 4 vCPUs (AMD EPYC)."]}}